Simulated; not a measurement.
{"formula": "TbDyI6", "space_group": "C2", "property": "effective masses", "method": {"name": "r²SCAN+rVV10 without spin–orbit coupling or phonons, as the bare bands' conductivity masses, averaged over each edge's carriers at 300 K", "program": "Our DFT code and BoltzTraP2 26.3.1", "known_error": "We have no test with 4f electrons in the core, and in our tests against HSE06 with spin–orbit coupling, r²SCAN's mean masses were 8% off for the electrons of 12 semiconductors and 13% off for the holes of nine, which were mostly too light."}, "notes": ["The layers lie in the ab plane.", "A carrier's mass is the harmonic mean over directions.", "The distance to the next band is the least at one k-point, among the states within 0.1 eV of the edge.", "Spin–orbit coupling on its heavy atoms can change the masses markedly.", "Real 4f levels, which are left out, can lie within the gap, and then take the place of a band edge.", "Coordinates of k are in the reciprocal axes of the conventional cell.", "The remaining notes are on the crystal's structure and ground state.", "Tb and Dy are calculated as trivalent, with their 4f electrons held in the core, so those moments and levels are left out. Their PAW files are pslibrary's, regenerated with an added f projector that was set by agreement with VASP.", "The gap in r²SCAN+rVV10 is usually too narrow, but the 4f levels that are left out, above all Pr's and Tb's, can really lie inside a wide gap, and make the real one narrower still.", "With spin–orbit coupling a gap in r²SCAN+rVV10 is usually too narrow, so it needn't be nearer the real one than the gap without.", "The ground state's values with spin–orbit coupling are our DFT code's without it, plus the changes that VASP finds in r²SCAN, since our DFT code can't add it with our PAW files that hold 4f electrons in the core."], "caution": "The crystal's structure or ground state is in some doubt; see the notes after the results.", "values": {"electron_mass_mₑ": 0.79, "electron_masses_by_direction_mₑ": {"along b": 0.58, "at 10° from [101]": 0.72, "at 10° from [10−1]": 1.5}, "electron_mass_within_layers_mₑ": 0.73, "electron_density_of_states_mass_mₑ": 1.0, "effective_density_of_conduction_states_at_300_K_per_cm3": 2.6e+19, "conduction_bottom_at": "zone-boundary point k = (0, 1, 0)", "distance_to_the_next_conduction_band_eV": 0.21, "hole_mass_mₑ": 1.3, "hole_masses_by_direction_mₑ": {"at 12° from the normal to the ab plane": 0.64, "at 12° from a": 1.8, "along b": 4.0}, "hole_mass_within_layers_mₑ": 2.4, "hole_density_of_states_mass_mₑ": 2.5, "effective_density_of_valence_states_at_300_K_per_cm3": 9.9e+19, "valence_top_at": "zone-boundary point k = (0, 1, 0)", "distance_to_the_next_valence_band_eV": 0.0}, "structure": {"cell": {"a": 7.498, "b": 12.973, "c": 7.425, "beta": 109.62}, "sites": [["Tb", "2a", 0, 0, 0], ["Dy", "2a", 0, 0.3331, 0], ["I", "4c", 0.2399, 0.1672, 0.2533], ["I", "4c", 0.2456, 0.3369, 0.7507], ["I", "4c", 0.2474, 0.9955, 0.7505]], "relaxed_in": "r²SCAN+rVV10", "starting_structure": "a calculated one from the Open Quantum Materials Database"}, "ground_state": {"method": "r²SCAN+rVV10", "program": "our DFT code", "energy_above_hull_meV_per_atom": 3, "magnetic_order_without_4f_moments": "none"}, "notes_on_the_results": {"notes": ["The remaining notes are on the crystal's structure and ground state.", "The ground state's band edges weren't searched for again with spin–orbit coupling, so its gap with that may be too wide."]}, "run_times": {"this_property": ["Our DFT code, r²SCAN+rVV10 single point with band energies, 5 runs (8 atoms, 3×3×3 k-mesh): from 13 s (bands at 55 k-points) to 24 s (bands at 262 k-points) on 16 vCPUs, summing to 96 s.", "Our DFT code, r²SCAN+rVV10 single point with band energies (8 atoms, 3×3×3 k-mesh, bands at 46 k-points): 83 s on 4 vCPUs (Intel Xeon).", "BoltzTraP2, band interpolation and Boltzmann transport (8 atoms, 8 bands, 615 irreducible k-points): 38 s on 4 vCPUs (Intel Xeon).", "Together these used 34 vCPU-minutes."]}}